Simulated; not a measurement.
{"formula": "Co2CrGe", "space_group": "Fm-3m", "property": "band gap", "method": {"name": "HSE06, without phonons or spin–orbit coupling", "program": "dft", "known_error": "In our tests HSE06 closed several narrow gaps, of up to 0.3 eV, and an optical one of 0.75 eV. A zero can also be false where the real crystal has a lower symmetry."}, "notes": ["The remaining notes are on the crystal's structure and ground state.", "r²SCAN can give a metal moments that are too large, or that the real one lacks, and can choose the wrong order."], "structure": {"cell": {"a": 5.688}, "sites": [["Co", "8c", 0.25, 0.25, 0.25], ["Cr", "4a", 0, 0, 0], ["Ge", "4b", 0.5, 0.5, 0.5]], "relaxed_in": "r²SCAN", "starting_structure": "a calculated one from the Open Quantum Materials Database"}, "values": {"band_gap_eV": 0.0}, "ground_state": {"method": "r²SCAN", "program": "dft", "energy_above_hull_meV_per_atom": 0, "band_gap_eV": 0.0, "magnetic_order": "ferromagnetic"}, "notes_on_the_results": {"notes": ["Neither spin has a gap at the Fermi level in HSE06."]}, "run_times": {"this_property": ["HSE06 single point with band energies (4 atoms, 7×7×7 k-mesh, bands at 7 k-points, spin-polarised): 2.2 min on 16 vCPUs (AMD EPYC).", "HSE06 single point (4 atoms, 7×7×7 k-mesh, spin-polarised): 25 s on 16 vCPUs (AMD EPYC).", "Together these used 42 vCPU-minutes."]}}